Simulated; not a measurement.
{"formula": "GaSnAsO6", "space_group": "P-31c", "property": "lattice thermal conductivity", "of": {"temperature_K": 300}, "method": {"name": "the phonons' Boltzmann equation with three-phonon, four-phonon and isotope scattering, and wave-like tunnelling between branches, on forces from r²SCAN", "program": "The DFT code, phono3py 4.13 and FourPhonon 1.3, with our own scripts for the force constants", "known_error": "In our test of r²SCAN near 300 K on 44 crystals that are bonded in three dimensions, it lay typically 13% above single crystals' measured values and 50% above polycrystals', and one in ten was off by a factor of 2."}, "notes": ["The conductivity is a mean over directions, for the perfect lattice as it is at 0 K, whether or not that survives to this temperature.", "The force constants were fitted to the forces in 78 randomly displaced supercells, with Born charges found by perturbation theory with r²SCAN.", "The strongest bonds set the cubic forces' share, which says little of a loosely held atom.", "The carriers' medians are weighted by the heat that each mode carries, and that of the free path needn't be the product of the other two. These medians follow whichever modes still carry the heat, so more scattering can raise them.", "Branches are counted from the lowest at each wavevector.", "The phonons' mesh has 405 wavevectors, and a listed mode's share of the heat is that of all its equivalent wavevectors together. The modes nearest Γ also stand for the longer waves that the mesh misses, so their shares, and those of the lowest frequencies, depend on the mesh.", "Tunnelling between branches is in the conductivity, and is left out of the shares of the heat and of the medians.", "The crystal is taken as perfectly ordered, and any mixing of its elements on one kind of site, as in a solid solution, would usually lower the conductivity, and greatly if their masses differ widely.", "Wavevectors q are in the reciprocal axes of the conventional cell.", "The values leave out spin–orbit coupling.", "The remaining notes are on the crystal's structure and ground state.", "The gap of an oxide of Zn, Cd, In or tetravalent Sn in r²SCAN is often half the real one."], "values": {"conductivity_W_per_m_K": 23, "conductivity_by_axis_W_per_m_K": {"a": 23, "b": 23, "c": 23}, "isotopically_pure_conductivity_W_per_m_K": 23, "conductivity_in_100_nm_grains_W_per_m_K": 11, "conductivity_by_axis_within_one_100_nm_grain_W_per_m_K": {"a": 11, "b": 11, "c": 12}, "frequency_below_which_heat_is_carried_in_100_nm_grains_cm-1": {"50%": 119, "90%": 266}, "percent_of_heat_by_the_lowest_three_branches_in_100_nm_grains": 56, "lattice_thermal_diffusivity_mm2_per_s": 8.0, "isochoric_heat_capacity_MJ_per_m3_K": 2.87, "heat_carriers": {"median_free_path_nm": 96, "median_speed_km_per_s": 4.0, "median_lifetime_ps": 23, "percent_of_heat_capacity_that_carries_half_the_heat": 0.86}, "frequency_below_which_heat_is_carried_cm-1": {"50%": 86, "90%": 211}, "percent_of_heat_by_frequency_cm-1": {"0 to 50": 15, "50 to 100": 45, "100 to 150": 24, "150 to 200": 5, "200 to 250": 5, "250 to 300": 3, "over 300": 3}, "percent_of_heat_by_branch": {"1": 26, "2": 20, "3": 28, "4": 6, "5": 5, "6": 1, "7 to 54": 15}, "modes_that_carry_the_most_heat": [{"branch": 3, "at": "q = (1/9, 0, 0)", "equivalent_wavevectors": 6, "frequency_cm-1": 68, "speed_km_per_s": 7.6, "lifetime_ps": 52, "percent_of_heat": 8.3}, {"branch": 1, "at": "q = (1/9, 0, 1/5)", "equivalent_wavevectors": 12, "frequency_cm-1": 46, "speed_km_per_s": 3.8, "lifetime_ps": 95, "percent_of_heat": 6.5}, {"branch": 3, "at": "q = (1/9, 0, 1/5)", "equivalent_wavevectors": 12, "frequency_cm-1": 89, "speed_km_per_s": 7.4, "lifetime_ps": 24, "percent_of_heat": 6.0}, {"branch": 3, "at": "q = (0, 0, 1/5)", "equivalent_wavevectors": 2, "frequency_cm-1": 52, "speed_km_per_s": 6.8, "lifetime_ps": 120, "percent_of_heat": 4.8}, {"branch": 1, "at": "q = (1/9, 0, 0)", "equivalent_wavevectors": 6, "frequency_cm-1": 35, "speed_km_per_s": 4.0, "lifetime_ps": 90, "percent_of_heat": 4.0}, {"branch": 2, "at": "q = (1/9, 0, 1/5)", "equivalent_wavevectors": 12, "frequency_cm-1": 51, "speed_km_per_s": 4.5, "lifetime_ps": 40, "percent_of_heat": 3.6}, {"branch": 2, "at": "q = (1/9, 0, 0)", "equivalent_wavevectors": 6, "frequency_cm-1": 41, "speed_km_per_s": 4.7, "lifetime_ps": 44, "percent_of_heat": 2.7}, {"branch": 1, "at": "q = (1/9, 0, 2/5)", "equivalent_wavevectors": 12, "frequency_cm-1": 68, "speed_km_per_s": 3.7, "lifetime_ps": 44, "percent_of_heat": 2.2}], "heat_capacity_weighted_anharmonic_linewidth_percent_of_frequency": 0.97, "cubic_forces_at_classical_thermal_displacements_percent_of_harmonic": 12, "four_phonon_percent_of_heat_carrying_phonons_scattering": 2, "tunnelling_percent_of_conductivity": 2}, "structure": {"cell": {"a": 4.902, "c": 8.804}, "sites": [["Ga", "2c", "1/3", "2/3", 0.25], ["Sn", "2b", 0, 0, 0], ["As", "2d", "2/3", "1/3", 0.25], ["O", "12i", 0.0189, 0.3615, 0.6336]], "relaxed_in": "r²SCAN", "starting_structure": "a calculated one from the Alexandria database"}, "ground_state": {"method": "r²SCAN", "program": "dft", "energy_above_hull_meV_per_atom": 31, "magnetic_order": "none"}, "notes_on_the_results": {"notes": ["The conductivity would be 2% higher without four-phonon scattering, and 1% higher in the relaxation-time approximation.", "Our own correction for the longest sound waves, which phono3py's mesh samples poorly, gives 16% of the conductivity.", "The grains' walls are taken to scatter every phonon. The conductivity in grains includes 0.47 W/(m K) of tunnelling, which was calculated again with the walls' scattering added to the modes' widths. The values by axis within one grain include tunnelling.", "By the fitted force constants, the lowest optical mode at Γ is 151 cm⁻¹, moving the atoms mostly perpendicular to c, with 41% of its kinetic energy on Ga, 31% on As and 28% on O; and the lowest mode of the waves that double the cell, at A, is 85 cm⁻¹, moving the atoms mostly perpendicular to c, with 33% of its kinetic energy on Sn, 25% on O, 21% on Ga and 21% on As. A mode can be low because its atoms are heavy, so these shares needn't show which atom is held most loosely.", "A separate calculation of its harmonic spectrum, by frozen waves, found no imaginary mode at its own wavevectors."]}, "run_times": {"this_property": ["Drawing of randomly displaced supercells: 2 s on 4 vCPUs (AMD EPYC).", "r²SCAN single point, 72 runs: from 8 s (72 atoms, 2×2×2 k-mesh) to 39 s (90 atoms, 18 k-points) on 16 vCPUs, summing to 27 min.", "r²SCAN single point, 10 runs (54 atoms, 2×2×2 k-mesh): 19 to 28 s each on 4 vCPUs (Intel Xeon), summing to 4.2 min.", "r²SCAN DFPT permittivity and Born charges with their ground state (18 atoms, 75 k-points, further k-points of its own for the field's response): 70 s on 16 vCPUs (Intel Xeon).", "phono3py and FourPhonon, phonon Boltzmann transport with three-phonon scattering and randomly sampled four-phonon processes, after a fit of force constants to given forces (18 atoms, 405 three-phonon q-points): 3.9 min on 16 vCPUs (AMD EPYC).", "Together these used 8.9 vCPU-hours."]}}